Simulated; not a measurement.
{"material": "amorphous Al₇₉P₂₁ oxide", "family": "silicate glasses and oxynitrides", "design": {"base": "Al", "second": "P", "second_percent": 21, "third": null, "third_percent": 0, "fourth": null, "fourth_percent": 0, "nitrogen": 0}, "nominal_atomic_percent": {"Al": 29.15, "O": 63.1, "P": 7.75}, "method": "One cell of this glass, which learned potentials quenched from the melt and DFT then relaxed. One cell's values scatter about the glass's. Springs kept the hot anions from pairing. So fast a quench leaves more disorder than a real glass has, and the composition may really crystallise or unmix. VASP then calculated the cells in r²SCAN+rVV10 at one k-point, without spin. A learned potential proposes how the ions follow a strain or a field, and directions in which it slides are pinned. That can leave one cell's modulus a fifth too high. The moduli are Voigt's averages, an upper bound. Neighbours are counted within 1.32 times the cation's usual distance to its three nearest anions, and their means are over the cations. The mean bond length averages each kind of bond's median. The formation energy is from the elements' crystals and molecules, with no correction. The electrons' responses are plain r²SCAN's. The spectrum is of independent electrons on a finer mesh, with the empty bands raised by HSE06's shift. Tauc's line is fitted where α is 30,000 to 200,000 per cm, and no gap is given where it ends well below the cells' lowest transitions. The index is at 633 nm, from ε∞ in a finite field, with that spectrum's dispersion.", "check_against_measurements": {"summary": "Against measurements on dense films and bulk glasses of oxides and oxynitrides, this method's mean error, and its root-mean-square error in a change, were: density 1% low and 5% (45 cases); Young's modulus 18% low and 21% (29 cases); index 1% high and 3% (34 cases); dielectric constant κ 3% low and 37% (76 cases); Tauc gap 13% low and 23% (31 cases, and 1 with no value). Over amorphous materials of all sorts, they were 1% high and 2% for 50 bond lengths, and 1% high and 13% for 53 coordination numbers. No formation energy or thermal conductivity was compared.", "properties": {"density": {"bar": "met", "least_change_taken_as_resolved": "12%"}, "Young's modulus": {"bar": "missed, with an error in a change of 21% (23% among films), against a bar of 11% and 64% for predicting no change", "least_change_taken_as_resolved": "26%"}, "refractive index": {"bar": "missed, with an error in a change of 4.1% among films, against a bar of 3.5% and 19% for predicting no change", "least_change_taken_as_resolved": "7%"}, "dielectric constant κ": {"bar": "missed, with an error in a change of 37% (45% among films), against a bar of 15% and 90% for predicting no change", "least_change_taken_as_resolved": "57%"}, "Tauc gap": {"bar": "missed, with an error in a change of 23%, against a bar of 9% and 39% for predicting no change", "least_change_taken_as_resolved": "26%"}, "mean bond length": {"bar": "missed, with an error in a change of 2.7% among films, against a bar of 2% and 22% for predicting no change", "least_change_taken_as_resolved": "4%"}, "mean coordination number": {"bar": "missed, with an error in a change of 13% (15% among films), against a bar of 10% and 69% for predicting no change", "least_change_taken_as_resolved": "17%"}}}, "atoms_in_the_cell": {"Al": 30, "O": 65, "P": 8}, "density_g_per_cm3": 2.808, "youngs_modulus_gpa": 94.249, "mean_coordination": 4.342, "mean_bond_length_angstrom": 1.744, "formation_energy_ev_per_atom": -3.008, "bulk_modulus_gpa": 74.521, "shear_modulus_gpa": 36.553, "failures": [], "structure_from_the_learned_potential": {"cubic_cell_side_angstrom": 10.738, "positions_angstrom": {"Al": [[5.093, 9.952, 1.792], [1.309, 2.938, 9.272], [9.467, 9.17, 8.922], [10.122, 2.342, 0.234], [4.797, 4.429, 1.835], [0.24, 3.223, 4.25], [7.569, 8.352, 0.327], [8.237, 1.889, 5.325], [2.082, 0.158, 0.49], [8.768, 1.587, 2.437], [9.982, 9.933, 1.468], [4.745, 10.269, 6.863], [0.385, 5.462, 10.474], [7.675, 9.73, 3.861], [4.691, 8.78, 4.225], [0.652, 1.497, 6.342], [8.995, 1.612, 8.282], [3.856, 4.384, 8.127], [2.011, 8.873, 2.593], [8.091, 6.959, 3.32], [6.1, 1.995, 7.981], [3.019, 8.709, 9.002], [1.952, 9.602, 5.565], [5.035, 10.463, 9.977], [2.468, 1.037, 3.635], [1.814, 3.142, 1.647], [4.358, 2.733, 10.495], [7.348, 3.385, 10.564], [6.687, 4.434, 6.915], [1.066, 0.382, 8.609]], "O": [[4.54, 5.417, 3.346], [8.554, 10.558, 2.584], [7.548, 2.448, 9.08], [10.01, 8.434, 2.45], [8.088, 10.699, 5.43], [6.244, 9.417, 6.448], [6.98, 5.696, 3.864], [1.28, 10.607, 6.782], [4.995, 1.186, 6.895], [1.041, 3.909, 2.949], [1.904, 9.899, 9.508], [6.94, 1.533, 3.899], [3.135, 3.315, 9.331], [2.081, 1.386, 1.98], [3.782, 8.915, 2.669], [9.641, 1.714, 6.55], [7.782, 5.529, 7.822], [5.162, 7.257, 4.817], [0.006, 8.098, 8.259], [8.529, 9.02, 7.394], [5.619, 0.983, 1.879], [0.669, 3.704, 0.294], [9.094, 9.303, 10.699], [5.503, 3.24, 2.994], [1.306, 1.83, 4.74], [9.76, 6.195, 3.384], [0.592, 6.158, 6.752], [2.366, 7.733, 7.681], [1.351, 1.403, 10.222], [10.6, 6.432, 1.068], [5.546, 5.048, 5.732], [3.455, 3.391, 1.198], [8.499, 2.743, 1.037], [5.19, 1.415, 9.599], [3.82, 10.511, 0.53], [9.366, 2.422, 3.955], [7.475, 0.457, 7.781], [1.117, 9.669, 1.307], [9.797, 5.831, 9.347], [2.078, 5.896, 10.438], [0.936, 4.485, 8.427], [1.374, 7.262, 2.915], [6.138, 9.491, 0.292], [10.033, 0.105, 8.725], [4.376, 5.864, 0.813], [0.859, 8.264, 5.785], [7.312, 2.876, 6.432], [10.196, 1.038, 1.388], [7.521, 7.465, 1.755], [3.564, 7.847, 10.391], [0.421, 3.919, 5.932], [7.671, 5.083, 10.307], [5.735, 3.602, 0.418], [3.728, 9.484, 5.616], [4.443, 9.629, 8.506], [1.427, 1.978, 7.802], [5.966, 9.658, 3.398], [8.076, 8.217, 4.471], [4.121, 5.881, 9.015], [1.828, 10.111, 3.908], [2.716, 4.669, 6.751], [5.456, 3.732, 7.992], [10.061, 2.631, 9.276], [4.245, 1.253, 3.923], [7.869, 7.432, 9.504]], "P": [[1.206, 4.734, 6.956], [0.925, 7.631, 7.16], [7.599, 10.017, 6.767], [5.552, 5.83, 4.406], [8.276, 5.951, 9.224], [5.547, 1.76, 3.204], [3.551, 6.312, 10.383], [10.645, 7.035, 2.466]]}}, "structure_relaxed_by_dft": {"cubic_cell_side_angstrom": 10.744, "positions_angstrom": {"Al": [[5.098, 9.955, 1.795], [1.311, 2.938, 9.277], [9.478, 9.187, 8.925], [10.122, 2.349, 0.231], [4.794, 4.426, 1.833], [0.237, 3.223, 4.261], [7.565, 8.36, 0.323], [8.24, 1.884, 5.327], [2.087, 0.164, 0.492], [8.779, 1.587, 2.435], [9.988, 9.941, 1.465], [4.743, 10.264, 6.871], [0.389, 5.458, 10.463], [7.686, 9.726, 3.863], [4.699, 8.788, 4.226], [0.651, 1.485, 6.346], [8.997, 1.62, 8.286], [3.862, 4.391, 8.129], [2.013, 8.88, 2.594], [8.095, 6.964, 3.318], [6.099, 1.995, 7.984], [3.017, 8.717, 9.012], [1.955, 9.607, 5.567], [5.038, 10.477, 9.984], [2.474, 1.045, 3.643], [1.815, 3.142, 1.647], [4.355, 2.741, 10.493], [7.347, 3.378, 10.575], [6.695, 4.436, 6.92], [1.068, 0.386, 8.621]], "O": [[4.54, 5.395, 3.358], [8.572, 10.564, 2.597], [7.545, 2.438, 9.092], [10.017, 8.43, 2.423], [8.09, 10.698, 5.434], [6.247, 9.424, 6.461], [6.977, 5.703, 3.843], [1.286, 10.606, 6.792], [4.999, 1.176, 6.902], [1.042, 3.898, 2.954], [1.898, 9.903, 9.52], [6.937, 1.53, 3.914], [3.133, 3.316, 9.327], [2.084, 1.388, 1.986], [3.785, 8.926, 2.673], [9.647, 1.711, 6.55], [7.784, 5.524, 7.84], [5.163, 7.256, 4.796], [10.741, 8.116, 8.245], [8.524, 9.034, 7.411], [5.625, 0.971, 1.889], [0.675, 3.704, 0.289], [9.093, 9.312, 10.698], [5.525, 3.233, 2.972], [1.305, 1.83, 4.749], [9.761, 6.199, 3.371], [0.596, 6.167, 6.773], [2.359, 7.739, 7.697], [1.352, 1.406, 10.227], [10.619, 6.412, 1.068], [5.564, 5.061, 5.733], [3.453, 3.391, 1.19], [8.496, 2.739, 1.043], [5.185, 1.423, 9.602], [3.822, 10.515, 0.528], [9.373, 2.415, 3.958], [7.48, 0.465, 7.778], [1.117, 9.683, 1.312], [9.806, 5.859, 9.347], [2.078, 5.9, 10.432], [0.92, 4.482, 8.437], [1.37, 7.267, 2.911], [6.143, 9.503, 0.286], [10.038, 0.115, 8.728], [4.358, 5.863, 0.823], [0.869, 8.263, 5.785], [7.319, 2.879, 6.434], [10.199, 1.035, 1.375], [7.518, 7.488, 1.762], [3.562, 7.848, 10.399], [0.423, 3.938, 5.933], [7.711, 5.065, 10.318], [5.732, 3.611, 0.407], [3.733, 9.481, 5.619], [4.438, 9.641, 8.518], [1.416, 1.979, 7.806], [5.977, 9.663, 3.404], [8.095, 8.216, 4.48], [4.129, 5.877, 9.033], [1.834, 10.119, 3.909], [2.707, 4.685, 6.773], [5.462, 3.732, 7.992], [10.062, 2.638, 9.281], [4.248, 1.27, 3.924], [7.857, 7.42, 9.522]], "P": [[1.198, 4.741, 6.969], [0.925, 7.64, 7.164], [7.601, 10.026, 6.772], [5.556, 5.83, 4.401], [8.284, 5.949, 9.235], [5.558, 1.76, 3.204], [3.548, 6.315, 10.391], [10.651, 7.034, 2.453]]}}, "run_times": ["melt and quench on the learned potential PET-MAD-S 1.6 (with VASP's single points, to correct its pressure), 6 runs (103 atoms): 6,043 to 7,873 s each on 4 vCPUs (AMD EPYC).", "r²SCAN+rVV10 relaxation in VASP, 6 runs (103 atoms): 193 to 383 s each on 16 vCPUs (AMD EPYC, Intel Xeon).", "r²SCAN response to a field in VASP, 4 runs (103 atoms): 509 to 1,897 s each on 16 vCPUs (AMD EPYC).", "r²SCAN response to a field in VASP (again, by damped steps, as the Born charges had missed their sum rule) (103 atoms): 1,474 s on 16 vCPUs (AMD EPYC).", "r²SCAN+rVV10 force constants in VASP, 4 runs (103 atoms): 351 to 609 s each on 16 vCPUs (AMD EPYC, Intel Xeon).", "r²SCAN+rVV10 elastic constants in VASP, 6 runs (103 atoms): 583 to 1,097 s each on 16 vCPUs (AMD EPYC, Intel Xeon).", "HSE06 levels in VASP, 4 runs (103 atoms): 101 to 181 s each on 16 vCPUs (AMD EPYC).", "r²SCAN optical spectrum in VASP, 4 runs (103 atoms): 392 to 612 s each on 16 vCPUs (AMD EPYC)."]}